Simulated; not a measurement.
{"formula": "Mg2IrSn2", "space_group": "C2/m", "property": "electric field gradients and quadrupole couplings", "method": {"name": "r²SCAN", "program": "dft", "known_error": "These runs use's own PAW data, which differ from the ground state's."}, "notes": ["The gradients are for atoms at rest. Vzz is the tensor's principal value of largest size. A coupling is the size of eQVzz/h, for the isotope's tabulated quadrupole moment Q (Stone, IAEA, INDC(NDS)-0833, 2021). A site's number counts its element's sites in the structure's order.", "Spin–orbit coupling is left out, which can move the gradients at and beside Ir and Sn. In our tests it moved some heavy elements' by next to nothing, and Bi's in Bi₂Se₃ by over half.", "The remaining notes are on the crystal's structure and ground state.", "r²SCAN puts grey tin, the reference for Sn, about 0.1 eV per atom too far below white tin, the metal (against the real difference in Mehl et al., arXiv:2010.07168). So a metal's formation energy can be about 0.1 eV too high for each Sn atom, as our fit to measured intermetallics also finds, with a wide scatter. That changes its energy above the hull only where elemental Sn is a competing phase."], "caution": "Some of these results are doubtful; see the notes after them.", "values": {"sites": {"Mg1": {"Vzz_1e21_V_per_m2": -2.49, "asymmetry": 0.79, "isotope": "25Mg", "quadrupole_coupling_size_MHz": 12.0, "highest_NQR_line_MHz": 3.28}, "Mg2": {"Vzz_1e21_V_per_m2": 1.28, "asymmetry": 0.24, "isotope": "25Mg", "quadrupole_coupling_size_MHz": 6.16, "highest_NQR_line_MHz": 1.83}, "Ir": {"Vzz_1e21_V_per_m2": -11.9, "asymmetry": 0.59, "Vzz_axis": "towards a neighbouring Sn", "isotope": "191Ir", "quadrupole_coupling_size_MHz": 234, "highest_NQR_line_MHz": 124}, "Sn1": {"Vzz_1e21_V_per_m2": 14.7, "asymmetry": 0.21}, "Sn2": {"Vzz_1e21_V_per_m2": -18.5, "asymmetry": 0.41}}}, "structure": {"cell": {"a": 9.914, "b": 4.122, "c": 11.347, "beta": 111.45}, "sites": [["Mg", "4i", 0.0229, 0, 0.1904], ["Mg", "4i", 0.1921, 0, 0.6522], ["Ir", "4i", 0.3029, 0, 0.1809], ["Sn", "4i", 0.3412, 0, 0.9539], ["Sn", "4i", 0.4575, 0, 0.6077]], "relaxed_in": "r²SCAN", "starting_structure": "a guess, made by putting other elements into a known structure and scaling its cell"}, "ground_state": {"method": "r²SCAN", "program": "dft", "energy_above_hull_meV_per_atom": 73, "magnetic_order": "none"}, "notes_on_the_results": {"notes": ["By Löwdin's projections in the DFT code, Ir's d orbitals hold 8.48 electrons, and dxy + dx²−y² − (dxz + dyz)/2 − dz² is +0.13, with z along the axis of Vzz. These counts move charge from anions to cations, so they compare only between sites with like neighbours, and to about 0.03 electron. A positive imbalance makes Vzz more positive, but uneven p orbitals, which aren't counted, often outweigh it.", "The gradient at Ir is less sure than the known error says.", "At Mg1, Mg2, Sn1 and Sn2, a coarser mesh of k-points may change the gradient by up to a quarter, or by 0.04 × 10²¹ V/m² where it is small."]}, "run_times": {"this_property": ["r²SCAN single point with electric field gradients (10 atoms, 1,920 k-points): 44 s on 16 vCPUs (Intel Xeon).", "r²SCAN single point with electric field gradients on a coarser k-mesh as a check (10 atoms, 972 k-points): 2.2 min on 4 vCPUs (Intel Xeon).", "r²SCAN single point (10 atoms, 432 k-points): 15 s on 16 vCPUs (AMD EPYC).", "Together these used 25 vCPU-minutes."]}}